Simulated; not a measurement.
{"formula": "SrCuInP2", "space_group": "C2/m", "property": "band gap", "method": {"name": "HSE06, without phonons or spin–orbit coupling, but for the values that name the coupling", "program": "dft", "known_error": "In our tests on 80 compounds of Cu or Ag, HSE06 missed the measured gap by 0.35 eV on average, and was usually too narrow."}, "notes": ["Coordinates of k are in the reciprocal axes of the conventional cell."], "values": {"band_gap_eV": 0.91, "gap_type": "indirect", "valence_top_at": "Γ", "conduction_bottom_at": "zone-boundary point k = (1, 0, 0)", "least_direct_gap_eV": 1.18, "least_direct_gap_at": "Γ", "band_gap_with_spin_orbit_eV": 0.91}, "structure": {"cell": {"a": 15.069, "b": 4.085, "c": 8.102, "beta": 103.67}, "sites": [["Sr", "4i", 0.2164, 0, 0.2324], ["Cu", "4i", 0.1216, 0, 0.5548], ["In", "4i", 0.4607, 0, 0.2651], ["P", "4i", 0.1346, 0, 0.8498], ["P", "4i", 0.3748, 0, 0.5817]], "relaxed_in": "r²SCAN", "starting_structure": "a calculated one from the Alexandria database"}, "ground_state": {"method": "r²SCAN", "program": "dft", "energy_above_hull_meV_per_atom": 92, "band_gap_eV": 0.5, "magnetic_order": "none"}, "notes_on_the_results": {"notes": ["Spin–orbit coupling doesn't change the gap in r²SCAN on this structure, and so is taken not to change HSE06's."]}, "run_times": {"this_property": ["HSE06 single point with band energies (10 atoms, 80 k-points, bands at 5 k-points): 24 s on 16 vCPUs (AMD EPYC).", "r²SCAN+SOC single point with band energies (10 atoms, 80 k-points, with a search for the band edges over many further k-points): 16 s on 16 vCPUs (AMD EPYC).", "Together these used 11 vCPU-minutes.", "Of these, the runs added for a study of the band edges with spin–orbit coupling (methods run: r²SCAN+SOC) used 4.3 vCPU-minutes.", "A calculation may also rest on runs that weren't added for it."]}}